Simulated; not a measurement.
{"formula": "MgV3O7", "space_group": "Pnma", "property": "Bader charges", "method": {"name": "r²SCAN+U (U = 1 eV on V), with Bader's analysis of the density", "program": "our DFT code", "known_error": "In our tests on over 100 crystals, our DFT code's and VASP's mean charges of an element differed by 0.01 e in the median, and by about 0.3 e at most, in perchlorates, where our DFT code's match a calculation with all the electrons."}, "notes": ["Sites are numbered by element in the order of the structure's list, and are given only where an element's atoms differ by 0.05 e or more.", "A Bader charge is not an oxidation state: in a salt it's usually smaller, and in an alloy it also counts how the atoms share the space.", "Our own script averages the atoms' charges, and gives any maximum of the density on a bond between two like atoms of a non-metal or metalloid to those atoms.", "The remaining notes are on the crystal's structure and ground state.", "r²SCAN+U can choose the wrong magnetic order, or give one to a crystal that really has none.", "A U can give moments to a compound with one d electron that really has none, as it does the metal SrVO₃, and VO₂, whose ions really pair."], "caution": "The crystal's structure or ground state is in some doubt; see the notes after the results.", "structure": {"cell": {"a": 9.985, "b": 10.062, "c": 5.241}, "sites": [["Mg", "4c", 0.0822, 0.25, 0.1583], ["V", "4c", 0.2869, 0.25, 0.7026], ["V", "8d", 0.1813, 0.5265, 0.7124], ["O", "4c", 0.4492, 0.25, 0.68], ["O", "8d", 0.0329, 0.5923, 0.7267], ["O", "8d", 0.2144, 0.121, 0.9522], ["O", "8d", 0.2158, 0.1188, 0.4698]], "relaxed_in": "r²SCAN+U (U = 1 eV on V)", "starting_structure": "a calculated one from the Alexandria database"}, "values": {"mean_charges_e": {"Mg": 1.79, "V": 2.12, "O": -1.16}, "charges_of_unlike_sites_e": {"O1": -1.0, "O2": -1.03, "O3": -1.3, "O4": -1.24}, "mean_basin_volumes_Å3": {"Mg": 5.1, "V": 8.0, "O": 14.7}}, "ground_state": {"method": "r²SCAN+U", "program": "our DFT code", "energy_above_hull_meV_per_atom": 30, "magnetic_order": "antiferromagnetic", "kind_of_order_is_decided_in_this_method": false}, "notes_on_the_results": {"notes": ["The remaining notes are on the crystal's structure and ground state.", "The magnetic order is undecided, since the lowest states are too close to rank with confidence."]}, "run_times": {"this_property": ["Our DFT code, r²SCAN+U single point with Bader charges (44 atoms, 72 k-points, spin-polarised): 2.3 min on 16 vCPUs (AMD EPYC)."]}}